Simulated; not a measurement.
{"material": "amorphous SiO₂/largely crystalline HfO₂ with an oxide layer of Al, at 10.9×10¹⁴ cations/cm²", "family": "thinner and thicker dipole layers between amorphous silica and largely crystalline hafnia", "design": {"dopant": "Al", "codopant": null, "share": 50, "cations": 12}, "added_cations_1e14_per_cm2": {"Al": 10.88}, "method": "Learned potentials made this structure. NEP89 quenched the two films, and PET-MAD relaxed them, and then, with every mass set to 25 u, melted the middle of the stack at 5000 K, held it at 3200 K for 4.5 ps, cooled it to 1400 K in 9 ps and then to 100 K, and relaxed it. r²SCAN at 500 eV (PAW, Γ point, dipole correction) then relaxed it for up to 12 steps, towards 0.12 eV/Å. Atoms tagged 0 stayed where the potentials put them, and those tagged 2 moved as one body. The undoped stacks' and crystalline oxides' values were calculated beforehand in the DFT code, with the same PAW files. A threshold shift is the vacuum step of a blank, which is the same stack with a layer of HfO₂, less this stack's. The blank's layer has as many cations as this one. What HSE06 adds to the blank is taken from a blank with eight. No cell was tested for whether bonds still join the silica to the hafnia.", "check_against_measurements": "At this dose the method failed its check. With La, Al and Y, mean shifts from the blank were 0.37 V off, where predicting no shift gives 0.29, though the three came out in the measured order. From the stack with no layer, which wasn't the check's zero, they were 0.20 V off. The measured values were interpolated or scaled from other doses, and the other elements and quantities are unchecked at this one. Measured with Al alone, in other stacks: +40 mV for each 10¹⁴/cm² (Suarez-Segovia et al., IEEE Electron Device Letters), and +0.12 V for 0.56 nm of its oxide (Zheng et al., IEEE Transactions on Electron Devices, 2022).", "limits": "There is no silicon channel, gate metal or fixed charge, and the layer was put at the interface by hand. The potentials have no explicit long-range electrostatics. PET-MAD's energies favour large dipoles more than r²SCAN's do, so it probably exaggerates differences between layers. The slab's free faces can set its gap. The melt's height is fixed by an assumed volume for each oxide, which the added thickness mostly repeats.", "note": "This is one small glass. Its step scatters from glass to glass by 0.6 to 1.2 V, depending on the layer, so only the mean of many is a prediction. A state's shares are as the DFT code divides it among the atoms, and another division would give other shares.", "zero_of_the_shifts": "The blank only adds HfO₂ to HfO₂, which should shift nothing, yet its vacuum step lies 0.41 ± 0.05 V from that of the stack with no layer, for an unknown cause. So the zero of these shifts is unsure by about that much, and those from the blank were mostly more negative than the measured ones.", "threshold_shift_of_all_cells_V": {"mean": 0.295, "standard_error": 0.088, "cells": 125, "mean_from_the_stack_with_no_layer": 0.718}, "r2SCAN": {"vacuum_step_hafnia_less_silica_eV": -2.933, "slab_gap_eV": 3.369, "highest_filled_state_shares": {"O": 0.96, "Si": 0.03, "Hf": 0.0, "Al": 0.02}, "lowest_empty_state_shares": {"O": 0.4, "Si": 0.0, "Hf": 0.6, "Al": 0.0}, "threshold_shift_V": 1.246, "largest_force_left_eV_per_angstrom": 0.311, "dopants": {"Al": {"effective_coordination_number": 3.88, "oxygen_bond_angstrom": 1.783, "share_of_its_oxygens_on_Si": 0.37, "share_of_its_oxygens_on_Hf": 0.4}}, "Si_O_Si_bridges": 43, "oxygens_on_one_Si": 10, "O_O_bonds": 0}, "structure_from_the_learned_potentials": {"cell_angstrom": [10.5, 10.5, 30.0], "elements": "O O O O O Si O Si O O O O Si O Si O Si O Si O O O O Si O Si Si Si O Si O O O Si O Si Si O Si Si O O Si O O Si O Si O O O O O O O Si Si O O O O Si O O O O O O Si O O Si O Hf O O O O Hf Hf O O Hf O O Hf O O Hf O Hf O O O O O Hf O Hf O O O O O O O Hf O O O Hf Hf Hf O O Hf O Hf Hf O O O Hf Hf Hf O O O O O O Hf Hf Hf O O Hf O O O O O O Hf Al O Al O O Al O O O Al O O Al Al Al O O O O Al O Al Al O O O Al Al O O", "tags": "000101110101011001100000000101101110000000101101110011000101111110111101122221211211221121212222121122221221211221121212221111222112111211111212111111111111111111111111111111", "positions_angstrom": [[1.98, 3.914, 8.183], [7.871, 2.614, 8.301], [5.545, 5.747, 6.805], [2.892, 9.493, 10.717], [4.013, 0.08, 6.225], [2.284, 2.384, 11.571], [5.7, 4.592, 10.927], [0.963, 4.855, 11.967], [9.98, 6.447, 5.424], [5.764, 2.282, 10.592], [4.756, 4.007, 8.573], [6.347, 8.599, 12.959], [0.583, 4.335, 8.913], [5.219, 7.962, 10.618], [2.46, 8.999, 12.204], [0.914, 9.46, 9.163], [7.845, 2.907, 6.686], [1.011, 3.231, 12.083], [2.058, 10.468, 9.749], [8.814, 4.104, 6.165], [8.344, 1.584, 5.851], [6.611, 7.559, 8.482], [1.002, 4.284, 5.77], [5.262, 9.753, 6.841], [1.362, 9.98, 6.649], [8.335, 0.04, 6.373], [10.143, 5.045, 6.264], [8.119, 10.442, 11.15], [5.351, 8.254, 6.218], [6.212, 4.152, 14.33], [9.268, 9.623, 11.916], [2.798, 0.661, 8.477], [10.245, 5.402, 12.885], [5.18, 7.805, 12.228], [3.215, 2.014, 12.838], [9.176, 7.733, 6.062], [5.084, 4.227, 7.004], [10.095, 8.07, 7.359], [2.203, 3.553, 6.595], [0.196, 9.522, 7.714], [6.27, 3.27, 6.436], [4.989, 9.603, 8.428], [3.312, 0.781, 13.891], [9.394, 0.018, 7.628], [8.891, 1.024, 10.219], [4.763, 3.52, 10.098], [2.123, 1.965, 6.29], [3.75, 5.573, 13.424], [7.214, 9.579, 10.082], [2.205, 10.23, 13.237], [6.756, 10.362, 6.712], [8.835, 9.25, 5.444], [3.765, 8.332, 12.787], [5.037, 6.275, 12.714], [10.26, 2.956, 9.086], [2.582, 0.539, 6.878], [6.294, 7.138, 6.935], [1.131, 8.121, 12.313], [7.734, 7.048, 6.254], [4.615, 4.342, 14.129], [8.196, 3.467, 10.767], [6.72, 3.38, 11.42], [5.018, 6.596, 16.712], [2.497, 5.283, 12.42], [1.616, 1.175, 10.725], [10.331, 5.324, 7.866], [3.254, 3.231, 10.568], [0.773, 5.109, 10.342], [8.808, 2.488, 9.612], [5.476, 10.29, 17.356], [3.7, 4.014, 6.187], [6.003, 8.732, 9.44], [10.376, 5.17, 18.482], [1.691, 7.338, 23.049], [5.188, 0.656, 24.576], [10.44, 0.969, 22.75], [5.187, 3.463, 24.514], [8.641, 7.855, 20.86], [8.691, 2.088, 23.044], [10.418, 3.74, 20.381], [8.701, 2.366, 20.778], [1.688, 0.656, 24.572], [3.4, 3.93, 20.405], [10.153, 0.106, 19.671], [5.192, 8.716, 24.523], [5.191, 7.34, 23.053], [1.622, 2.415, 20.893], [1.821, 10.216, 20.881], [3.441, 10.004, 24.148], [0.845, 0.707, 17.205], [10.442, 10.006, 24.146], [5.473, 4.835, 20.148], [3.44, 0.97, 22.756], [8.691, 5.903, 24.574], [5.186, 5.902, 24.576], [6.944, 8.748, 22.571], [8.626, 6.421, 19.049], [10.44, 6.222, 22.754], [6.967, 3.553, 20.512], [7.145, 0.19, 19.693], [1.689, 5.902, 24.57], [3.44, 6.223, 22.754], [1.687, 3.463, 24.509], [6.94, 6.224, 22.761], [0.148, 2.474, 18.831], [3.434, 3.492, 22.559], [10.438, 4.752, 24.139], [6.785, 2.588, 18.625], [10.44, 8.743, 22.568], [9.069, 7.712, 13.887], [1.503, 6.492, 19.046], [3.436, 4.752, 24.14], [5.189, 2.088, 23.047], [6.936, 7.573, 18.95], [3.076, 6.392, 14.614], [6.942, 10.006, 24.152], [3.482, 2.486, 19.077], [1.689, 2.088, 23.04], [6.734, 8.883, 20.517], [1.693, 8.714, 24.518], [8.689, 3.464, 24.513], [10.435, 3.494, 22.556], [1.613, 1.028, 19.332], [3.315, 8.904, 20.392], [0.174, 8.863, 20.432], [4.198, 8.16, 18.586], [6.938, 3.497, 22.561], [6.94, 0.973, 22.762], [8.692, 8.715, 24.526], [1.823, 6.319, 17.033], [1.781, 8.574, 18.972], [6.938, 4.753, 24.145], [5.184, 6.439, 18.847], [5.152, 1.1, 19.237], [4.984, 10.109, 20.587], [8.695, 0.657, 24.573], [8.683, 1.11, 18.744], [1.536, 4.901, 20.506], [5.13, 7.537, 20.865], [8.871, 2.527, 17.106], [7.292, 5.31, 17.615], [3.449, 8.746, 22.566], [3.376, 5.576, 19.09], [8.691, 7.342, 23.054], [6.393, 10.266, 13.493], [4.838, 0.324, 14.025], [10.227, 8.778, 13.028], [10.147, 7.606, 18.886], [7.457, 10.112, 14.947], [6.961, 9.75, 16.611], [3.352, 0.092, 18.709], [6.442, 3.354, 15.719], [0.958, 3.625, 16.24], [7.394, 3.495, 17.126], [7.538, 8.005, 16.277], [10.475, 9.518, 14.909], [9.163, 5.969, 14.126], [1.449, 10.191, 15.783], [6.765, 6.413, 16.168], [9.614, 5.806, 15.784], [2.811, 8.852, 16.231], [7.166, 5.561, 14.625], [8.564, 4.926, 20.379], [3.201, 7.041, 16.144], [5.312, 2.328, 20.908], [0.167, 2.358, 16.989], [3.89, 9.489, 17.453], [8.419, 10.253, 17.393], [7.19, 0.666, 12.249], [1.73, 7.458, 21.001], [0.457, 5.195, 16.643], [8.777, 8.886, 15.183], [6.887, 3.46, 13.036], [2.603, 0.931, 15.333]]}, "structure_after_r2SCAN": {"cell_angstrom": [10.5, 10.5, 30.0], "elements": "O O O O O Si O Si O O O O Si O Si O Si O Si O O O O Si O Si Si Si O Si O O O Si O Si Si O Si Si O O Si O O Si O Si O O O O O O O Si Si O O O O Si O O O O O O Si O O Si O Hf O O O O Hf Hf O O Hf O O Hf O O Hf O Hf O O O O O Hf O Hf O O O O O O O Hf O O O Hf Hf Hf O O Hf O Hf Hf O O O Hf Hf Hf O O O O O O Hf Hf Hf O O Hf O O O O O O Hf Al O Al O O Al O O O Al O O Al Al Al O O O O Al O Al Al O O O Al Al O O", "tags": "000101110101011001100000000101101110000000101101110011000101111110111101122221211211221121212222121122221221211221121212221111222112111211111212111111111111111111111111111111", "positions_angstrom": [[1.98, 3.914, 8.183], [7.871, 2.614, 8.301], [5.545, 5.747, 6.805], [2.86, 9.59, 10.824], [4.013, 0.08, 6.225], [2.258, 2.359, 11.6], [5.709, 4.463, 10.956], [0.921, 4.831, 11.918], [9.98, 6.447, 5.424], [5.75, 2.167, 10.492], [4.756, 4.007, 8.573], [6.369, 8.594, 12.896], [0.583, 4.335, 8.913], [5.153, 8.045, 10.594], [2.45, 9.035, 12.287], [0.914, 9.46, 9.163], [7.845, 2.907, 6.686], [0.992, 3.22, 12.098], [2.034, 10.488, 9.757], [8.814, 4.104, 6.165], [8.344, 1.584, 5.851], [6.611, 7.559, 8.482], [1.002, 4.284, 5.77], [5.262, 9.753, 6.841], [1.362, 9.98, 6.649], [8.335, 0.04, 6.373], [10.143, 5.045, 6.264], [8.2, 10.39, 11.018], [5.351, 8.254, 6.218], [6.104, 4.058, 14.158], [9.315, 9.501, 11.738], [2.798, 0.661, 8.477], [10.2, 5.357, 12.836], [5.152, 7.862, 12.188], [3.079, 1.967, 12.959], [9.176, 7.733, 6.062], [5.084, 4.227, 7.004], [10.095, 8.07, 7.359], [2.203, 3.553, 6.595], [0.196, 9.522, 7.714], [6.27, 3.27, 6.436], [4.989, 9.603, 8.428], [3.44, 0.757, 13.97], [9.394, 0.018, 7.628], [8.982, 0.961, 10.107], [4.763, 3.447, 10.068], [2.123, 1.965, 6.29], [3.695, 5.556, 13.248], [7.228, 9.564, 10.01], [2.189, 10.202, 13.479], [6.756, 10.362, 6.712], [8.835, 9.25, 5.444], [3.808, 8.463, 12.864], [4.961, 6.321, 12.584], [10.26, 2.956, 9.086], [2.582, 0.539, 6.878], [6.294, 7.138, 6.935], [1.184, 8.092, 12.361], [7.734, 7.048, 6.254], [4.534, 4.287, 13.877], [8.202, 3.346, 10.786], [6.71, 3.208, 11.371], [4.913, 6.53, 16.464], [2.464, 5.286, 12.238], [1.561, 1.187, 10.734], [10.331, 5.324, 7.866], [3.28, 3.158, 10.625], [0.715, 5.116, 10.325], [8.83, 2.448, 9.576], [5.413, 10.322, 17.115], [3.7, 4.014, 6.187], [5.995, 8.736, 9.408], [10.251, 5.124, 18.236], [1.542, 7.377, 22.746], [5.04, 0.694, 24.273], [10.292, 1.007, 22.447], [5.039, 3.501, 24.211], [8.5, 7.873, 20.576], [8.543, 2.127, 22.741], [10.296, 3.739, 20.054], [8.569, 2.389, 20.486], [1.54, 0.694, 24.268], [3.294, 3.955, 20.106], [10.054, 0.134, 19.384], [5.044, 8.754, 24.22], [5.043, 7.378, 22.75], [1.461, 2.416, 20.588], [1.698, 10.231, 20.558], [3.293, 10.042, 23.845], [0.732, 0.681, 16.768], [10.294, 10.044, 23.843], [5.336, 4.878, 19.87], [3.292, 1.008, 22.453], [8.542, 5.942, 24.271], [5.037, 5.94, 24.273], [6.796, 8.786, 22.268], [8.475, 6.421, 18.751], [10.292, 6.26, 22.451], [6.818, 3.597, 20.218], [7.007, 0.241, 19.497], [1.54, 5.94, 24.266], [3.292, 6.261, 22.451], [1.538, 3.501, 24.206], [6.791, 6.262, 22.458], [0.019, 2.465, 18.482], [3.285, 3.53, 22.256], [10.289, 4.79, 23.836], [6.654, 2.592, 18.384], [10.292, 8.781, 22.265], [8.924, 7.614, 13.695], [1.353, 6.475, 18.781], [3.288, 4.791, 23.837], [5.041, 2.126, 22.744], [6.804, 7.591, 18.679], [2.982, 6.313, 14.442], [6.793, 10.044, 23.849], [3.348, 2.515, 18.783], [1.541, 2.126, 22.737], [6.596, 8.914, 20.218], [1.545, 8.752, 24.215], [8.541, 3.502, 24.21], [10.287, 3.532, 22.252], [1.492, 1.044, 19.007], [3.176, 8.925, 20.037], [0.04, 8.878, 20.115], [4.082, 8.244, 18.209], [6.79, 3.535, 22.258], [6.792, 1.012, 22.46], [8.544, 8.753, 24.223], [1.697, 6.234, 16.794], [1.622, 8.561, 18.667], [6.79, 4.792, 23.842], [5.025, 6.518, 18.568], [5.011, 1.104, 18.951], [4.836, 10.138, 20.305], [8.547, 0.695, 24.27], [8.551, 1.117, 18.51], [1.408, 4.902, 20.244], [4.974, 7.584, 20.56], [8.697, 2.452, 16.818], [7.18, 5.264, 17.369], [3.301, 8.784, 22.263], [3.242, 5.624, 18.844], [8.543, 7.38, 22.751], [6.513, 10.275, 13.354], [4.974, 0.389, 13.841], [10.158, 8.625, 12.903], [10.008, 7.577, 18.61], [7.51, 10.095, 14.823], [6.893, 9.692, 16.433], [3.219, 0.102, 18.415], [6.212, 3.309, 15.576], [0.749, 3.579, 15.883], [7.255, 3.464, 16.899], [7.431, 7.936, 16.071], [10.4, 9.371, 14.673], [9.02, 5.892, 13.979], [1.435, 10.067, 15.405], [6.649, 6.352, 15.937], [9.445, 5.825, 15.657], [2.656, 8.721, 15.975], [7.075, 5.46, 14.422], [8.42, 4.941, 20.089], [3.096, 6.983, 15.956], [5.147, 2.377, 20.624], [-0.006, 2.288, 16.633], [3.731, 9.681, 16.991], [8.307, 10.137, 17.307], [7.324, 0.661, 12.134], [1.592, 7.485, 20.71], [0.331, 5.141, 16.394], [8.716, 8.776, 15.014], [6.836, 3.241, 12.992], [3.009, 0.644, 15.554]]}, "run_times": ["melt and quench of 2 cells with the learned potential PET-MAD, 64 runs (174 atoms): 3,056 to 6,190 s each on 4 vCPUs (AMD EPYC).", "r²SCAN relaxation, 128 runs (174 atoms): 103 to 1,002 s each on 16 vCPUs (AMD EPYC, Intel Xeon).", "HSE06 single point, 4 runs (174 atoms): 357 to 930 s each on 16 vCPUs (AMD EPYC, Intel Xeon)."]}